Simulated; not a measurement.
{"series": "Ions by the loss of Cp from HfCp2X, in the gas", "what_changes": "the ligand X", "about": "These values are gathered from the members' own records, and the series may have further members that aren't given here. A pair of members is compared in the methods that have both. The methods disagree on it if two put it in opposite orders, each by more than any stated margin, and it's otherwise too close to tell if one is within that margin. Signs are counted likewise. A percentage is null where the mean size is within the margin. Agreement between methods doesn't show that they're right.", "quantities": [{"quantity": "the threshold at 0 K of dissociative attachment, with the electron on what is lost, in eV", "methods_and_checks": ["A threshold is the least energy that an electron has to bring for the parts at rest, with no barrier or resonance calculated, and a negative one means that the step gives out energy. Single points in PySCF, in a triple-zeta basis with diffuse functions (quadruple zeta for CCSD(T)), on ωB97X-D3(BJ) structures, with a shared spin–orbit shift and, unless the value is vertical, zero-point energy. A member may never have been made. Each ion has the lowest form that any start reached. Other isomers weren't searched for, and may lie lower. Thresholds of attachment aren't checked against measurements."], "members": [{"member": "e⁻ + HfCp2H → HfCpH + Cp⁻ (X = H)", "note": "The methods disagree on the spin of HfCpH: the triplet is lower in r²SCAN-D4, by up to 0.05 eV. The relaxed HfCpH is taken as the singlet in every method. In ωB97M-V, HfCpH is a mixture of spins (⟨S²⟩ is 0.52, against 0.00 for a pure singlet), and no energy is corrected for that. Its own record has more doubts.", "ωB97M-V": 3.08, "PBE0-D3(BJ)": 3.13, "r²SCAN-D4": 3.14, "B2GP-PLYP-D3(BJ)": 3.24}, {"member": "e⁻ + HfCp2Me → HfCpMe + Cp⁻ (X = Me)", "note": "In ωB97M-V, HfCpMe is a mixture of spins (⟨S²⟩ is 0.41, against 0.00 for a pure singlet), and no energy is corrected for that.", "ωB97M-V": 2.89, "PBE0-D3(BJ)": 2.94, "r²SCAN-D4": 2.96, "B2GP-PLYP-D3(BJ)": 3.06}, {"member": "e⁻ + HfCp2F → HfCpF + Cp⁻ (X = F)", "note": "In ωB97M-V, HfCpF is a mixture of spins (⟨S²⟩ is 0.41, against 0.00 for a pure singlet), and no energy is corrected for that.", "ωB97M-V": 2.68, "PBE0-D3(BJ)": 2.74, "r²SCAN-D4": 2.77, "B2GP-PLYP-D3(BJ)": 2.83}, {"member": "e⁻ + HfCp2Cl → HfCpCl + Cp⁻ (X = Cl)", "note": "The methods disagree on the spin of HfCpCl: the triplet is lower in r²SCAN-D4, by up to 0.03 eV. The relaxed HfCpCl is taken as the singlet in every method. In ωB97M-V, HfCpCl is a mixture of spins (⟨S²⟩ is 0.45, against 0.00 for a pure singlet), and no energy is corrected for that.", "ωB97M-V": 2.74, "PBE0-D3(BJ)": 2.81, "r²SCAN-D4": 2.8, "B2GP-PLYP-D3(BJ)": 2.92}, {"member": "e⁻ + HfCp2Br → HfCpBr + Cp⁻ (X = Br)", "note": "The methods disagree on the spin of HfCpBr: the triplet is lower in r²SCAN-D4, by up to 0.04 eV. The relaxed HfCpBr is taken as the singlet in every method. In ωB97M-V, HfCpBr is a mixture of spins (⟨S²⟩ is 0.48, against 0.00 for a pure singlet), and no energy is corrected for that.", "ωB97M-V": 2.78, "PBE0-D3(BJ)": 2.85, "r²SCAN-D4": 2.83, "B2GP-PLYP-D3(BJ)": 2.96}, {"member": "e⁻ + HfCp2(NH2) → HfCp(NH2) + Cp⁻ (X = NH2, amido)", "note": "In ωB97M-V, HfCp(NH2) is a mixture of spins (⟨S²⟩ is 0.29, against 0.00 for a pure singlet), and no energy is corrected for that.", "ωB97M-V": 2.84, "PBE0-D3(BJ)": 2.93, "r²SCAN-D4": 2.97, "B2GP-PLYP-D3(BJ)": 3.02}, {"member": "e⁻ + HfCp2(OH) → HfCp(OH) + Cp⁻ (X = OH, hydroxo)", "note": "In ωB97M-V, HfCp(OH) is a mixture of spins (⟨S²⟩ is 0.31, against 0.00 for a pure singlet), and no energy is corrected for that.", "ωB97M-V": 2.54, "PBE0-D3(BJ)": 2.64, "r²SCAN-D4": 2.68, "B2GP-PLYP-D3(BJ)": 2.71}, {"member": "e⁻ + HfCp2(OMe) → HfCp(OMe) + Cp⁻ (X = OMe, methoxo)", "note": "In ωB97M-V, HfCp(OMe) is a mixture of spins (⟨S²⟩ is 0.26, against 0.00 for a pure singlet), and no energy is corrected for that.", "ωB97M-V": 2.54, "PBE0-D3(BJ)": 2.63, "r²SCAN-D4": 2.68, "B2GP-PLYP-D3(BJ)": 2.7}], "agreement": {"margin": 0.05, "all methods": {"on_each_member's_sign": {"agree": 8, "disagree": 0}, "on_each_pair's_order": {"agree": 24, "disagree": 0, "too_close_to_tell": 4}}, "PBE0-D3(BJ) against ωB97M-V": {"on_each_member's_sign": {"agree": 8, "disagree": 0}, "on_each_pair's_order": {"agree": 25, "disagree": 0, "too_close_to_tell": 3}, "mean_difference": 0.0725, "mean_absolute_difference_as_percent_of_the_mean_size": 2.6, "mean_absolute_difference_in_changes_between_members_as_percent_of_their_mean_size": 10.6}, "r²SCAN-D4 against ωB97M-V": {"on_each_member's_sign": {"agree": 8, "disagree": 0}, "on_each_pair's_order": {"agree": 24, "disagree": 0, "too_close_to_tell": 4}, "mean_difference": 0.0925, "mean_absolute_difference_as_percent_of_the_mean_size": 3.3, "mean_absolute_difference_in_changes_between_members_as_percent_of_their_mean_size": 20.8}, "B2GP-PLYP-D3(BJ) against ωB97M-V": {"on_each_member's_sign": {"agree": 8, "disagree": 0}, "on_each_pair's_order": {"agree": 25, "disagree": 0, "too_close_to_tell": 3}, "mean_difference": 0.169, "mean_absolute_difference_as_percent_of_the_mean_size": 6.1, "mean_absolute_difference_in_changes_between_members_as_percent_of_their_mean_size": 6.1}}}, {"quantity": "the threshold at 0 K of dissociative ionisation, in eV", "methods_and_checks": ["A threshold is the least energy that an electron has to bring for the parts at rest, with no barrier or resonance calculated, and a negative one means that the step gives out energy. Single points in PySCF, in a triple-zeta basis with diffuse functions (quadruple zeta for CCSD(T)), on ωB97X-D3(BJ) structures, with a shared spin–orbit shift and, unless the value is vertical, zero-point energy. A member may never have been made. Each ion has the lowest form that any start reached. Other isomers weren't searched for, and may lie lower. The check that follows covers only the members that are marked as within it. On 16 measured thresholds of dissociative ionisation (of halomethanes, three hydrides and three carbonyls), ωB97M-V is off by a mean of 0.25 eV (2.1%), which passes the limit of 3% that was set beforehand, as do its trends."], "members": [{"member": "e⁻ + HfCp2H → HfCpH⁺ + Cp + 2 e⁻ (X = H)", "ωB97M-V": 11.1, "PBE0-D3(BJ)": 10.95, "r²SCAN-D4": 10.95, "B2GP-PLYP-D3(BJ)": 11.22}, {"member": "e⁻ + HfCp2Me → HfCpMe⁺ + Cp + 2 e⁻ (X = Me)", "ωB97M-V": 10.77, "PBE0-D3(BJ)": 10.59, "r²SCAN-D4": 10.56, "B2GP-PLYP-D3(BJ)": 10.87}, {"member": "e⁻ + HfCp2F → HfCpF⁺ + Cp + 2 e⁻ (X = F)", "ωB97M-V": 10.99, "PBE0-D3(BJ)": 10.87, "r²SCAN-D4": 10.87, "B2GP-PLYP-D3(BJ)": 11.11}, {"member": "e⁻ + HfCp2Cl → HfCpCl⁺ + Cp + 2 e⁻ (X = Cl)", "ωB97M-V": 11.08, "PBE0-D3(BJ)": 10.96, "r²SCAN-D4": 10.93, "B2GP-PLYP-D3(BJ)": 11.21}, {"member": "e⁻ + HfCp2Br → HfCpBr⁺ + Cp + 2 e⁻ (X = Br)", "ωB97M-V": 11.09, "PBE0-D3(BJ)": 10.96, "r²SCAN-D4": 10.91, "B2GP-PLYP-D3(BJ)": 11.21}, {"member": "e⁻ + HfCp2(NH2) → HfCp(NH2)⁺ + Cp + 2 e⁻ (X = NH2, amido)", "ωB97M-V": 10.63, "PBE0-D3(BJ)": 10.5, "r²SCAN-D4": 10.5, "B2GP-PLYP-D3(BJ)": 10.75}, {"member": "e⁻ + HfCp2(OH) → HfCp(OH)⁺ + Cp + 2 e⁻ (X = OH, hydroxo)", "ωB97M-V": 10.43, "PBE0-D3(BJ)": 10.31, "r²SCAN-D4": 10.31, "B2GP-PLYP-D3(BJ)": 10.54}, {"member": "e⁻ + HfCp2(OMe) → HfCp(OMe)⁺ + Cp + 2 e⁻ (X = OMe, methoxo)", "ωB97M-V": 10.29, "PBE0-D3(BJ)": 10.15, "r²SCAN-D4": 10.14, "B2GP-PLYP-D3(BJ)": 10.35}], "agreement": {"margin": 0.05, "all methods": {"on_each_member's_sign": {"agree": 8, "disagree": 0}, "on_each_pair's_order": {"agree": 24, "disagree": 0, "too_close_to_tell": 4}}, "PBE0-D3(BJ) against ωB97M-V": {"on_each_member's_sign": {"agree": 8, "disagree": 0}, "on_each_pair's_order": {"agree": 25, "disagree": 0, "too_close_to_tell": 3}, "mean_difference": -0.136, "mean_absolute_difference_as_percent_of_the_mean_size": 1.3, "mean_absolute_difference_in_changes_between_members_as_percent_of_their_mean_size": 6.0}, "r²SCAN-D4 against ωB97M-V": {"on_each_member's_sign": {"agree": 8, "disagree": 0}, "on_each_pair's_order": {"agree": 24, "disagree": 0, "too_close_to_tell": 4}, "mean_difference": -0.151, "mean_absolute_difference_as_percent_of_the_mean_size": 1.4, "mean_absolute_difference_in_changes_between_members_as_percent_of_their_mean_size": 9.4}, "B2GP-PLYP-D3(BJ) against ωB97M-V": {"on_each_member's_sign": {"agree": 8, "disagree": 0}, "on_each_pair's_order": {"agree": 25, "disagree": 0, "too_close_to_tell": 3}, "mean_difference": 0.11, "mean_absolute_difference_as_percent_of_the_mean_size": 1.0, "mean_absolute_difference_in_changes_between_members_as_percent_of_their_mean_size": 5.9}}}, {"quantity": "the threshold at 0 K of dissociative attachment, with the electron on what remains, in eV", "methods_and_checks": ["A threshold is the least energy that an electron has to bring for the parts at rest, with no barrier or resonance calculated, and a negative one means that the step gives out energy. Single points in PySCF, in a triple-zeta basis with diffuse functions (quadruple zeta for CCSD(T)), on ωB97X-D3(BJ) structures, with a shared spin–orbit shift and, unless the value is vertical, zero-point energy. A member may never have been made. Each ion has the lowest form that any start reached. Other isomers weren't searched for, and may lie lower. Thresholds of attachment aren't checked against measurements."], "members": [{"member": "e⁻ + HfCp2H → HfCpH⁻ + Cp (X = H)", "note": "In the reference determinant of B2GP-PLYP-D3(BJ), HfCpH⁻ is a mixture of spins (⟨S²⟩ is 1.12, against 0.75 for a pure doublet), which makes B2GP-PLYP-D3(BJ) less sure.", "ωB97M-V": 4.56, "PBE0-D3(BJ)": 4.5, "r²SCAN-D4": 4.39, "B2GP-PLYP-D3(BJ)": 4.77}, {"member": "e⁻ + HfCp2Me → HfCpMe⁻ + Cp (X = Me)", "note": "In the reference determinant of B2GP-PLYP-D3(BJ), HfCpMe⁻ is a mixture of spins (⟨S²⟩ is 0.98, against 0.75 for a pure doublet), which makes B2GP-PLYP-D3(BJ) less sure.", "ωB97M-V": 4.33, "PBE0-D3(BJ)": 4.27, "r²SCAN-D4": 4.18, "B2GP-PLYP-D3(BJ)": 4.48}, {"member": "e⁻ + HfCp2F → HfCpF⁻ + Cp (X = F)", "ωB97M-V": 3.94, "PBE0-D3(BJ)": 3.92, "r²SCAN-D4": 3.94, "B2GP-PLYP-D3(BJ)": 4.04}, {"member": "e⁻ + HfCp2Cl → HfCpCl⁻ + Cp (X = Cl)", "ωB97M-V": 3.91, "PBE0-D3(BJ)": 3.92, "r²SCAN-D4": 3.8, "B2GP-PLYP-D3(BJ)": 4.03}, {"member": "e⁻ + HfCp2Br → HfCpBr⁻ + Cp (X = Br)", "ωB97M-V": 3.91, "PBE0-D3(BJ)": 3.91, "r²SCAN-D4": 3.79, "B2GP-PLYP-D3(BJ)": 4.04}, {"member": "e⁻ + HfCp2(NH2) → HfCp(NH2)⁻ + Cp (X = NH2, amido)", "note": "In the reference determinant of B2GP-PLYP-D3(BJ), HfCp(NH2)⁻ is a mixture of spins (⟨S²⟩ is 1.03, against 0.75 for a pure doublet), which makes B2GP-PLYP-D3(BJ) less sure.", "ωB97M-V": 4.41, "PBE0-D3(BJ)": 4.36, "r²SCAN-D4": 4.31, "B2GP-PLYP-D3(BJ)": 4.58}, {"member": "e⁻ + HfCp2(OH) → HfCp(OH)⁻ + Cp (X = OH, hydroxo)", "note": "In the reference determinant of B2GP-PLYP-D3(BJ), HfCp(OH)⁻ is a mixture of spins (⟨S²⟩ is 1.05, against 0.75 for a pure doublet), which makes B2GP-PLYP-D3(BJ) less sure.", "ωB97M-V": 4.14, "PBE0-D3(BJ)": 4.1, "r²SCAN-D4": 4.06, "B2GP-PLYP-D3(BJ)": 4.31}, {"member": "e⁻ + HfCp2(OMe) → HfCp(OMe)⁻ + Cp (X = OMe, methoxo)", "note": "In the reference determinant of B2GP-PLYP-D3(BJ), HfCp(OMe)⁻ is a mixture of spins (⟨S²⟩ is 0.94, against 0.75 for a pure doublet), which makes B2GP-PLYP-D3(BJ) less sure.", "ωB97M-V": 4.12, "PBE0-D3(BJ)": 4.07, "r²SCAN-D4": 4.03, "B2GP-PLYP-D3(BJ)": 4.26}], "agreement": {"margin": 0.05, "all methods": {"on_each_member's_sign": {"agree": 8, "disagree": 0}, "on_each_pair's_order": {"agree": 24, "disagree": 0, "too_close_to_tell": 4}}, "PBE0-D3(BJ) against ωB97M-V": {"on_each_member's_sign": {"agree": 8, "disagree": 0}, "on_each_pair's_order": {"agree": 24, "disagree": 0, "too_close_to_tell": 4}, "mean_difference": -0.0338, "mean_absolute_difference_as_percent_of_the_mean_size": 0.9, "mean_absolute_difference_in_changes_between_members_as_percent_of_their_mean_size": 10.8}, "r²SCAN-D4 against ωB97M-V": {"on_each_member's_sign": {"agree": 8, "disagree": 0}, "on_each_pair's_order": {"agree": 24, "disagree": 0, "too_close_to_tell": 4}, "mean_difference": -0.103, "mean_absolute_difference_as_percent_of_the_mean_size": 2.5, "mean_absolute_difference_in_changes_between_members_as_percent_of_their_mean_size": 19.9}, "B2GP-PLYP-D3(BJ) against ωB97M-V": {"on_each_member's_sign": {"agree": 8, "disagree": 0}, "on_each_pair's_order": {"agree": 24, "disagree": 0, "too_close_to_tell": 4}, "mean_difference": 0.149, "mean_absolute_difference_as_percent_of_the_mean_size": 3.6, "mean_absolute_difference_in_changes_between_members_as_percent_of_their_mean_size": 14.0}}}]}